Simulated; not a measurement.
{"formula": "La4CoAu3", "space_group": "P4/mmm", "property": "orbital make-up of the electronic states", "method": {"name": "r²SCAN, with Löwdin's projections of the states", "program": "our DFT code", "known_error": "In our tests on 61 crystals, our DFT code and VASP agreed within 0.05 eV on a centre and 1 point on a share nine times in ten, but another choice of orbitals often changes a share by 10 to 60% of itself, and typically moves a centre by 0.1 eV, or by 0.3 for an early metal's d and 0.7 for a metal's p."}, "notes": ["Our DFT code projects the states on free atoms' orbitals, made orthogonal by Löwdin's method, and our own script averages over energy, so counts and shares are approximate.", "A shell's centre is the mean energy of the middle 80% of its filled states, over all its element's atoms, and its marks are the means around their 10% and 90% points. Its count includes its share of the bonds, so a formally empty shell has one too.", "Energies are from the Fermi level, and states are counted down to −12 eV, or −17 for La 5d. A shell may have gaps between its marks, so its centre is a mean and needn't be a level. Weight in a distant band can pull a mark far out, and the centre too.", "Densities of states are of both spins, and are converged to about 5%, except beside narrow peaks and in dips. Those at the Fermi level are averaged over about 0.1 eV, so beside a steep edge they take in its tail.", "The rest of the states lies in shells that aren't named, such as most elements' outer s, or in no orbital, as between the atoms. Most metals' empty p shells aren't projected on, so their neighbours' counts and shares take in part of that weight.", "The d shell of La is wide enough to take in part of the neighbours' states, so its weight in the filled states and at the Fermi level can be too high.", "The f shell of La is empty in the free atom, so its count is mixed in from other states, and its weight in the filled states and at the Fermi level depends much on the projection.", "These states are calculated without spin–orbit coupling, which would split Au 5d.", "The remaining notes are on the crystal's structure and ground state.", "r²SCAN puts the magnetic metals Cr, Fe and Co too low in energy beside many of their compounds, so one that has been made can seem unstable, most of all where that element is among its competing phases.", "r²SCAN can give a metal moments that are too large, or that the real one lacks, and can choose the wrong order."], "values": {"filled_shells": {"La 5d": {"electrons_per_atom": 2.3, "centre_eV": -2.21, "lower_mark_eV": -5.2, "upper_mark_eV": -0.3}, "La 4f": {"electrons_per_atom": 0.2, "centre_eV": -1.83, "lower_mark_eV": -5.0, "upper_mark_eV": -0.2}, "Co 3d": {"electrons_per_atom": 7.7, "centre_eV": -1.99, "lower_mark_eV": -3.1, "upper_mark_eV": -1.0}, "Au 5d": {"electrons_per_atom": 9.6, "centre_eV": -4.9, "lower_mark_eV": -5.4, "upper_mark_eV": -4.2}}, "states_at_the_fermi_level_per_eV_per_atom": 0.83, "mean_states_per_eV_per_atom_in_ranges_from_the_fermi_level": {"−1.5 to 0 eV": 0.81, "−0.3 to 0 eV": 0.75, "0 to 0.3 eV": 0.9, "0 to 1.5 eV": 1.21}, "shares_at_the_fermi_level_percent": {"La 5d": 59, "La 4f": 8, "Co 3d": 6, "Au 5d": 5, "the rest": 23}, "states_at_the_fermi_level_per_eV_per_atom_of_its_element": {"La 5d": 0.98, "La 4f": 0.13, "Co 3d": 0.38, "Au 5d": 0.1}}, "structure": {"cell": {"a": 3.712, "c": 15.046}, "sites": [["La", "2g", 0, 0, 0.1153], ["La", "2g", 0, 0, 0.3724], ["Co", "1c", 0.5, 0.5, 0], ["Au", "1d", 0.5, 0.5, 0.5], ["Au", "2h", 0.5, 0.5, 0.2443]], "relaxed_in": "r²SCAN", "starting_structure": "a guess, made by putting other elements into a known structure and scaling its cell"}, "ground_state": {"method": "r²SCAN", "program": "our DFT code", "energy_above_hull_meV_per_atom": 85, "magnetic_order": "antiferromagnetic"}, "notes_on_the_results": {"notes": ["Within 1.5 eV of the Fermi level the density of states, per eV and atom and averaged over about 0.1 eV, is highest (2.28) at the upper end of that range. Within 1.5 eV of the Fermi level it is lowest (0.66) at −0.60 eV."]}, "run_times": {"this_property": ["Our DFT code, r²SCAN single point with density of states (16 atoms, 300 k-points, 972-point k-mesh for the density of states, spin-polarised): 2.5 min on 16 vCPUs (AMD EPYC)."]}}